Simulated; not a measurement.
{"formula": "TaNb6Co6", "space_group": "R-3m", "property": "relaxed structure and formation energy", "method": {"name": "r²SCAN", "program": "dft", "known_error": "On magnetic metals in our tests, it missed measured formation enthalpies by 0.08 eV per atom and volumes by 2% on average. Its competing phases and elements may have used any of our builds. Put on one zero, their energies agreed within 0.13 meV per atom in nine of ten, but about one magnetic run in fifty ended in another state."}, "notes": ["A learned potential took the relaxation's first steps, and DFT finished it. No distortion of lower symmetry was looked for, except any that an order of spins or orbitals brings, so the crystal may be unstable against one.", "The values with spin–orbit coupling rest on a further run, with no atom moved and the spins started along c. All the others leave it out.", "The hull is built from a list of measured and predicted phases of these elements, in the same method. Most of those were relaxed by a learned potential and then loosely by DFT, which in a few left the potential's cell as it was.", "In our tests the cohesive energies of 22 transition metals missed by 0.4 eV per atom on average, and a compound carries its elements' errors in proportion.", "The states at the Fermi level are averaged over about 0.1 eV.", "A label such as Nb1 counts that element's sites, in the structure's order.", "The formation energy is relative to bcc Ta, bcc Nb and ferromagnetic fcc Co (lower in r²SCAN than its usual form).", "Our list of phases has no other structure of this formula, so none was compared.", "r²SCAN puts the magnetic metals Cr, Fe and Co too low in energy beside many of their compounds, so one that has been made can seem unstable, most of all where that element is among its competing phases. In our tests, the formation energies of CoSb, Co₂P, Zr₂Co, HfCo₂, FeGe, FeSi and Cr₃Si lay about 0.1 to 0.2 eV per atom above measured ones, but those of Pt's alloys with Cr or Fe (CrPt₃, FePt, FePt₃ and Fe₃Pt) lay about as far below.", "r²SCAN can give a metal moments that are too large, or that the real one lacks, and can choose the wrong order."], "caution": "Some of these results are doubtful; see the notes after them.", "structure": {"cell": {"a": 4.973, "c": 26.004}, "sites": [["Ta", "3a", 0, 0, 0], ["Nb", "6c", 0, 0, 0.1656], ["Nb", "6c", 0, 0, 0.3468], ["Nb", "6c", 0, 0, 0.4505], ["Co", "18h", 0.1623, 0.8377, 0.745]], "relaxed_in": "r²SCAN", "before_relaxation": {"source": "a calculated one from the Open Quantum Materials Database", "space_group": "R-3m", "cell": {"a": 4.967, "c": 26.093}, "sites": [["Ta", "3a", 0, 0, 0], ["Nb", "6c", 0, 0, 0.1664], ["Nb", "6c", 0, 0, 0.3465], ["Nb", "6c", 0, 0, 0.4499], ["Co", "18h", 0.1628, 0.8372, 0.7451]]}}, "values": {"formation_energy_eV_per_atom": -0.098, "energy_above_hull_meV_per_atom": 34, "cohesive_energy_eV_per_atom": 5.86, "band_gap_eV": 0.0, "states_at_fermi_level_per_eV_per_atom": 0.91, "unenhanced_sommerfeld_coefficient_mJ_per_K2_per_mol_of_atoms": 2.14, "density_g_per_cm3": 9.77, "volume_Å3_per_atom": 14.28, "magnetic_order": "antiferromagnetic", "kind_of_order_is_decided_in_this_method": true, "net_moment_μB_per_formula_unit": 0.0, "formation_energy_with_spin_orbit_eV_per_atom": -0.101, "band_gap_with_spin_orbit_eV": 0.0, "states_at_fermi_level_with_spin_orbit_per_eV_per_atom": 0.91, "dimensions_of_bonding": 3, "is_polar": false, "nearest_neighbours_Å": {"Co–Co": 2.42, "Ta–Co": 2.51, "Nb–Nb": 2.58, "Nb–Co": 2.68}, "neighbours": {"Ta": "6 Co at 2.51 Å and 6 Nb at 2.89 Å [icosahedron]", "Nb1": "6 Co (3 at 2.70 and 3 at 2.71 Å) and 9 Nb (3 at 2.87, 3 at 3.14 and 3 at 3.16 Å)", "Nb2": "4 Nb (1 at 2.70 and 3 at 2.96 Å), 9 Co (3 at 2.77 and 6 at 3.01 Å) and 3 Ta at 2.89 Å", "Nb3": "8 Nb (2 at 2.58 to 2.70 and 6 at 3.14 to 3.16 Å) and 6 Co at 2.68 Å", "Co": "4 Co (2 at 2.42 and 2 at 2.55 Å), 1 Ta at 2.51 Å and 7 Nb at 2.68 to 3.01 Å [icosahedron]"}, "lowest_mixture_of_other_formulas": [{"formula": "NbCo", "space_group": "Pm-3m", "share_of_atoms": 0.615, "formation_energy_eV_per_atom": -0.127, "structure_is_from": "the Materials Project"}, {"formula": "Nb2Co", "space_group": "I4/mcm", "share_of_atoms": 0.231, "formation_energy_eV_per_atom": -0.094, "structure_is_by_analogy": true}, {"formula": "TaCo", "space_group": "Pm-3m", "share_of_atoms": 0.154, "formation_energy_eV_per_atom": -0.207, "structure_is_from": "the Materials Project"}], "energy_above_that_mixture_meV_per_atom": 34}, "notes_on_the_results": {"notes": ["The relaxed crystal is itself among the listed phases, one from OQMD.", "In its magnetic order, a distortion strains the crystal by up to 0.4%, which is averaged out in the structure that is given."]}, "run_times": {"relaxation_and_ground_state": ["The learned potential PET-OMat, first guess at the structure, which DFT may not use (13 atoms): 10 s on 4 vCPUs (AMD EPYC).", "r²SCAN single point, 6 runs (13 atoms): from 23 s (196 k-points, light settings) to 99 s (196 k-points, spin-polarised, light settings) on 4 vCPUs (Intel Xeon), summing to 5.0 min.", "r²SCAN single point, 12 runs (spin-polarised): from 12 s (26 atoms, 98 k-points, light settings) to 3.6 min (26 atoms, 250 k-points) on 16 vCPUs, summing to 15 min.", "r²SCAN relaxation, 6 runs (spin-polarised): from 26 s (13 atoms, 242 k-points, 7 steps) to 4.1 min (26 atoms, 120 k-points, 6 steps) on 16 vCPUs (Intel Xeon), summing to 9.2 min.", "r²SCAN single point (13 atoms, 50 k-points, spin-polarised): 9.1 min on 4 vCPUs (Intel Xeon).", "r²SCAN single point with band energies (26 atoms, 250 k-points, bands at 192 k-points, spin-polarised): 4.8 min on 16 vCPUs (Intel Xeon).", "r²SCAN single point with density of states (26 atoms, 54 k-points, 432-point k-mesh for the density of states, spin-polarised): 68 s on 16 vCPUs (AMD EPYC).", "r²SCAN+SOC single point with density of states (26 atoms, 54 k-points, 432-point k-mesh for the density of states): 11 min on 16 vCPUs (Intel Xeon).", "Together these used 12 vCPU-hours."]}}